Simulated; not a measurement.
{"material": "amorphous Sn₁₁Te₈₉", "family": "infrared chalcogenide glasses", "design": {"base": "Te", "second": "Sn", "second_percent": 11, "third": null, "third_percent": 0, "fourth": null, "fourth_percent": 0}, "nominal_atomic_percent": {"Sn": 11.0, "Te": 89.0}, "method": "One cell of this glass, which learned potentials quenched from the melt and DFT then relaxed. One cell's values scatter about the glass's. The melts were cooled under a load, which was chosen to bring six trial glasses near their measured densities. So fast a quench leaves more disorder than a real glass has, and the composition may really crystallise or unmix. VASP then calculated the cells in r²SCAN+rVV10 at one k-point, without spin. A cell counts as relaxed if no force is over 0.15 eV/Å. A learned potential proposes how the ions follow a strain or a field, and directions in which it slides are pinned. That can leave one cell's modulus a fifth too high. The moduli are Voigt's averages, an upper bound. Neighbours are counted within 0.4 Å of the sum of their covalent radii but not across four-membered rings, and their means are over the atoms. The mean bond length averages each kind of bond's median. The formation energy is from the elements' crystals and molecules, whose runs had their own cutoff and k-meshes, with no correction. The electrons' responses are plain r²SCAN's. The spectrum is of independent electrons on a finer mesh, with the empty bands raised by HSE06's shift. Tauc's line is fitted where α is 100,000 to 400,000 per cm. The index is at 1550 nm, from that spectrum alone. The index leaves out the defects' absorption, below the Tauc gap or under 0.25 eV in r²SCAN. A nearly gapless cell's index can be a fifth from the others'.", "check_against_measurements": {"summary": "Against measurements on chalcogenide films and glasses, this method's mean error, and its root-mean-square error in a change, were: density 3% low and 4% (32 cases, and 1 with no value); Young's modulus 14% low and 20% (32 cases); index 7% high and 11% (18 cases); dielectric constant κ 4% high and 24% (8 cases, and 2 with no value); Tauc gap 22% low and 29% (27 cases). Over amorphous materials of all sorts, they were 1% high and 2% for 50 bond lengths, and 1% high and 13% for 53 coordination numbers. Between like materials the Tauc gap did no better than predicting no change. There were too few cases to judge dielectric constant κ. No formation energy or thermal conductivity was compared.", "properties": {"density": {"bar": "met", "least_change_taken_as_resolved": "10%"}, "Young's modulus": {"bar": "missed, with an error in a change of 20%, against a bar of 13% and 44% for predicting no change", "least_change_taken_as_resolved": "22%"}, "refractive index": {"bar": "missed, with an error in a change of 11%, against a bar of 3.5% and 22% for predicting no change", "least_change_taken_as_resolved": "13%"}, "mean bond length": {"bar": "missed, with an error in a change of 2.7% among films, against a bar of 2% and 22% for predicting no change", "least_change_taken_as_resolved": "4%"}, "mean coordination number": {"bar": "missed, with an error in a change of 13% (15% among films), against a bar of 10% and 69% for predicting no change", "least_change_taken_as_resolved": "17%"}}, "failed": {"Tauc gap, between like materials": "an error in a change of 29%, against a bar of 9% and 24% for predicting no change"}}, "atoms_in_the_cell": {"Sn": 11, "Te": 89}, "density_g_per_cm3": 6.01, "youngs_modulus_gpa": 23.944, "mean_coordination": 2.68, "mean_bond_length_angstrom": 2.957, "formation_energy_ev_per_atom": 0.056, "bulk_modulus_gpa": 20.281, "shear_modulus_gpa": 9.186, "failures": [], "structure_from_the_learned_potential": {"cubic_cell_side_angstrom": 15.119, "positions_angstrom": {"Sn": [[3.357, 7.644, 2.242], [3.922, 13.932, 11.828], [5.88, 13.746, 3.519], [7.768, 11.97, 13.093], [4.373, 3.025, 11.151], [7.634, 0.707, 12.396], [0.37, 7.37, 10.949], [9.237, 3.45, 0.707], [7.871, 13.957, 8.872], [5.09, 3.673, 3.05], [15.101, 11.698, 10.505]], "Te": [[12.126, 4.462, 7.266], [6.139, 11.747, 10.488], [14.913, 1.246, 5.716], [5.68, 0.596, 10.117], [1.628, 12.594, 13.749], [3.663, 10.872, 8.989], [1.922, 13.799, 9.244], [10.283, 0.987, 14.331], [3.594, 4.185, 0.296], [9.346, 14.239, 1.353], [2.249, 13.175, 6.035], [14.669, 1.465, 2.912], [9.872, 10.101, 11.526], [9.212, 7.816, 13.113], [14.063, 14.445, 12.267], [7.949, 7.208, 6.506], [9.701, 12.139, 7.228], [5.642, 13.701, 6.48], [2.216, 1.277, 12.416], [13.772, 12.582, 1.844], [9.203, 1.46, 7.907], [14.756, 4.435, 10.663], [5.881, 2.843, 13.895], [7.23, 5.641, 2.319], [7.82, 0.969, 4.202], [4.462, 9.847, 5.602], [11.84, 5.266, 0.064], [0.673, 7.432, 7.962], [13.167, 8.396, 2.498], [1.052, 5.486, 1.695], [5.965, 8.235, 3.857], [4.69, 8.339, 8.19], [9.06, 2.748, 10.415], [13.595, 10.51, 6.02], [11.891, 1.376, 6.865], [14.855, 4.323, 7.684], [11.645, 11.074, 3.765], [7.859, 9.486, 9.726], [2.438, 8.69, 14.361], [10.925, 5.48, 12.279], [12.614, 4.524, 2.865], [2.868, 1.168, 0.034], [7.762, 10.21, 1.961], [12.8, 15.015, 9.715], [1.121, 4.686, 4.358], [7.236, 11.404, 5.999], [8.127, 4.522, 13.136], [9.689, 9.107, 5.173], [6.561, 5.232, 10.136], [0.265, 10.208, 1.418], [12.992, 8.904, 10.797], [6.359, 2.892, 5.764], [0.869, 10.235, 7.922], [1.895, 10.039, 3.741], [10.905, 6.892, 3.682], [9.44, 13.812, 11.349], [5.175, 5.282, 7.662], [6.92, 1.744, 1.49], [2.715, 5.636, 11.219], [3.719, 1.518, 6.028], [13.394, 10.078, 13.386], [14.649, 13.525, 5.729], [9.807, 11.686, 0.395], [11.064, 13.57, 5.111], [10.168, 7.657, 0.734], [0.579, 14.371, 0.53], [12.071, 7.36, 8.009], [5.958, 13.965, 14.165], [0.365, 4.256, 13.499], [5.407, 6.452, 0.271], [14.415, 7.976, 4.994], [9.525, 6.75, 8.9], [2.935, 3.047, 8.465], [3.881, 11.201, 14.914], [6.429, 9.616, 14.748], [15.027, 7.041, 14.013], [10.528, 2.752, 3.443], [8.935, 4.754, 5.043], [3.582, 5.977, 4.716], [3.745, 0.681, 3.18], [11.583, 2.586, 12.032], [13.37, 2.686, 14.45], [12.641, 12.386, 9.03], [12.296, 0.009, 2.46], [4.885, 7.436, 11.171], [12.251, 12.609, 13.228], [2.539, 9.636, 11.59], [2.829, 12.764, 3.284], [0.722, 1.19, 9.038]]}}, "structure_relaxed_by_dft": {"cubic_cell_side_angstrom": 15.181, "positions_angstrom": {"Sn": [[3.416, 7.744, 2.229], [3.971, 14.027, 11.96], [5.923, 14.031, 3.622], [7.985, 12.062, 13.252], [4.394, 3.092, 11.304], [7.643, 0.633, 12.448], [0.338, 7.191, 10.849], [9.45, 3.287, 0.674], [7.866, 13.984, 8.986], [5.248, 3.76, 3.149], [0.07, 11.695, 10.289]], "Te": [[12.035, 4.586, 7.437], [6.083, 11.638, 11.008], [14.688, 1.285, 5.719], [5.696, 0.65, 10.224], [1.596, 12.448, 13.597], [3.613, 10.938, 9.188], [2.06, 13.867, 9.268], [10.322, 0.912, 14.342], [3.691, 4.162, 0.377], [9.178, 14.329, 1.384], [2.225, 13.325, 5.838], [14.707, 1.539, 2.911], [9.967, 10.173, 11.492], [9.198, 7.931, 13.086], [14.004, 14.281, 12.001], [8.013, 7.247, 6.378], [9.709, 12.288, 7.186], [5.664, 13.979, 6.55], [2.245, 1.261, 12.698], [13.949, 12.761, 1.76], [9.184, 1.424, 8.165], [14.666, 4.337, 10.672], [6.044, 2.814, 13.986], [7.322, 5.767, 2.239], [7.935, 1.11, 4.354], [4.444, 9.795, 5.588], [11.912, 5.242, 0.176], [0.579, 7.246, 7.896], [13.131, 8.483, 2.4], [1.2, 5.508, 1.66], [6.058, 8.17, 3.926], [4.713, 8.41, 8.154], [9.043, 2.829, 10.626], [13.759, 10.515, 6.112], [11.894, 1.472, 6.838], [14.776, 4.32, 7.763], [11.72, 11.238, 3.737], [7.855, 9.642, 9.761], [2.42, 8.663, 14.57], [11.009, 5.416, 12.519], [12.71, 4.55, 3.017], [2.785, 1.324, 0.285], [7.92, 10.223, 2.045], [12.798, 14.772, 9.486], [1.328, 4.352, 4.167], [7.2, 11.657, 5.959], [8.2, 4.552, 13.337], [9.769, 9.3, 5.051], [6.524, 5.287, 10.098], [0.259, 10.304, 1.125], [13.008, 8.703, 10.802], [6.354, 3.095, 5.945], [1.011, 10.113, 7.776], [1.722, 10.225, 3.549], [10.974, 6.987, 3.643], [9.557, 13.887, 11.441], [4.981, 5.389, 7.732], [7.062, 1.774, 1.557], [2.856, 5.751, 11.616], [3.692, 1.691, 6.182], [13.495, 9.927, 13.44], [14.682, 13.562, 5.71], [10.002, 11.746, 0.67], [11.047, 13.674, 5.079], [10.144, 7.597, 0.673], [0.423, 14.312, 0.073], [12.122, 7.5, 8.01], [6.024, 14.039, 14.304], [0.357, 4.215, 13.541], [5.468, 6.545, 0.262], [14.656, 8.12, 4.683], [9.521, 6.889, 8.83], [2.79, 3.028, 8.758], [3.926, 11.15, 15.031], [6.435, 9.733, 14.945], [15.006, 6.926, 14.011], [10.691, 2.649, 3.388], [8.824, 4.864, 5.094], [3.625, 5.857, 4.679], [3.882, 1.086, 3.37], [11.583, 2.55, 12.157], [13.554, 2.622, 14.648], [12.619, 12.073, 8.875], [12.348, 0.174, 2.399], [4.874, 7.61, 11.246], [12.273, 12.399, 13.15], [2.504, 9.703, 11.561], [2.913, 12.807, 3.138], [0.698, 1.145, 9.307]]}}, "run_times": ["melt and quench on a learned NEP in LAMMPS, and an anneal on PET-MAD-S 1.6, 6 runs (100 atoms): 614 to 825 s each on 4 vCPUs (Intel Xeon).", "r²SCAN+rVV10 relaxation in VASP, 6 runs (100 atoms): 725 to 2,831 s each on 16 vCPUs (AMD EPYC, Intel Xeon).", "r²SCAN response to a field in VASP, with no result, 3 runs: 128 to 144 s each on 16 vCPUs (AMD EPYC).", "r²SCAN+rVV10 elastic constants in VASP, 6 runs (100 atoms): 1,142 to 2,192 s each on 16 vCPUs (AMD EPYC).", "HSE06 levels in VASP, 4 runs (100 atoms): 187 to 392 s each on 16 vCPUs (AMD EPYC).", "r²SCAN optical spectrum in VASP, 4 runs (100 atoms): 408 to 1,029 s each on 16 vCPUs (AMD EPYC, Intel Xeon).", "r²SCAN response to a field in VASP (100 atoms): 5,621 s on 16 vCPUs (AMD EPYC).", "r²SCAN+rVV10 force constants in VASP (100 atoms): 1,184 s on 16 vCPUs (AMD EPYC)."]}